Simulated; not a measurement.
{"formula": "C34H28CaN2O8P2", "space_group": "C2", "property": "electric field gradients and quadrupole couplings", "method": {"name": "r²SCAN+rVV10", "program": "dft", "known_error": "In our tests on 74 crystals, 83 quadrupole couplings of various elements lay typically 10% from the measured ones, and within 25% four times in five, though small ones can be far off."}, "notes": ["The gradients are for atoms at rest. Vzz is the tensor's principal value of largest size. A coupling is the size of eQVzz/h, for the isotope's tabulated quadrupole moment Q (Stone, IAEA, INDC(NDS)-0833, 2021). A site's number counts its element's sites in the structure's order.", "Our tests had no ²H, and no ¹⁴N in a molecule. Where water or a CH₃, NH₃ or NH₄ group turns, a measured coupling is an average, and can be far smaller.", "The remaining notes are on the crystal's structure and ground state.", "The gap in r²SCAN+rVV10 is typically 20 to 30% too narrow, by our tests."], "caution": "Some of these results are doubtful; see the notes after them.", "structure": {"cell": {"a": 23.78, "b": 5.708, "c": 12.047, "beta": 112.24}, "sites": [["Ca", "2a", 0, -0.0016, 0], ["C", "4c", 0.0003, 0.9482, 0.5612], ["C", "4c", 0.0218, 0.1382, 0.2828], ["C", "4c", 0.0225, 0.1404, 0.398], ["C", "4c", 0.0237, 0.7619, 0.6401], ["C", "4c", 0.0241, 0.7771, 0.7553], ["C", "4c", 0.144, 0.7388, 0.432], ["C", "4c", 0.1472, 0.2588, 0.9186], ["C", "4c", 0.1453, 0.7392, 0.3176], ["C", "4c", 0.1507, 0.2442, 0.8061], ["C", "4c", 0.1705, 0.4561, 0.9887], ["C", "4c", 0.1695, 0.9246, 0.5091], ["C", "4c", 0.1717, 0.9231, 0.279], ["C", "4c", 0.178, 0.4224, 0.7652], ["C", "4c", 0.1966, 0.1092, 0.4725], ["C", "4c", 0.1973, 0.1069, 0.3576], ["C", "4c", 0.1975, 0.636, 0.9491], ["C", "4c", 0.2016, 0.6174, 0.8373], ["P", "4c", 0.1023, 0.5119, 0.1072], ["O", "4c", 0.068, 0.2887, 0.0776], ["O", "4c", 0.0753, 0.728, 0.0386], ["O", "4c", 0.1198, 0.5461, 0.2483], ["O", "4c", 0.1689, 0.4745, 0.1026], ["N", "4c", 0.0015, 0.961, 0.7936], ["H", "4c", 0.0424, 0.2871, 0.457], ["H", "4c", 0.0413, 0.2811, 0.25], ["H", "4c", 0.0433, 0.6101, 0.6143], ["H", "4c", 0.0437, 0.6392, 0.8206], ["H", "4c", 0.127, 0.1195, 0.9523], ["H", "4c", 0.1233, 0.5915, 0.4589], ["H", "4c", 0.1325, 0.0905, 0.7512], ["H", "4c", 0.1685, 0.9235, 0.5984], ["H", "4c", 0.1719, 0.9242, 0.1893], ["H", "4c", 0.1817, 0.4082, 0.6784], ["H", "4c", 0.2155, 0.7865, 1.0064], ["H", "4c", 0.2176, 0.2529, 0.5326], ["H", "4c", 0.2178, 0.2514, 0.3282], ["H", "4c", 0.2239, 0.7557, 0.8074]], "relaxed_in": "r²SCAN+rVV10", "starting_structure": "a measured one from the Crystallography Open Database"}, "values": {"sites": {"Ca": {"Vzz_1e21_V_per_m2": 2.22, "asymmetry": 0.4, "isotope": "43Ca", "quadrupole_coupling_size_MHz": 2.19, "highest_NQR_line_MHz": 0.462}, "C1": {"Vzz_1e21_V_per_m2": 3.34, "asymmetry": 0.3}, "C2": {"Vzz_1e21_V_per_m2": 3.48, "asymmetry": 0.68}, "C3": {"Vzz_1e21_V_per_m2": 2.63, "asymmetry": 0.28}, "C4": {"Vzz_1e21_V_per_m2": 2.63, "asymmetry": 0.2}, "C5": {"Vzz_1e21_V_per_m2": 3.34, "asymmetry": 0.64}, "C6": {"Vzz_1e21_V_per_m2": 2.01, "asymmetry": 0.41}, "C7": {"Vzz_1e21_V_per_m2": 2.61, "asymmetry": 0.17}, "C8": {"Vzz_1e21_V_per_m2": -3.89, "asymmetry": 0.53}, "C9": {"Vzz_1e21_V_per_m2": 2.93, "asymmetry": 0.14}, "C10": {"Vzz_1e21_V_per_m2": -3.79, "asymmetry": 0.52}, "C11": {"Vzz_1e21_V_per_m2": 2.79, "asymmetry": 0.24}, "C12": {"Vzz_1e21_V_per_m2": 2.32, "asymmetry": 0.28}, "C13": {"Vzz_1e21_V_per_m2": 2.66, "asymmetry": 0.17}, "C14": {"Vzz_1e21_V_per_m2": 2.62, "asymmetry": 0.08}, "C15": {"Vzz_1e21_V_per_m2": 3.12, "asymmetry": 0.09}, "C16": {"Vzz_1e21_V_per_m2": 2.63, "asymmetry": 0.15}, "C17": {"Vzz_1e21_V_per_m2": 3.0, "asymmetry": 0.09}, "P": {"Vzz_1e21_V_per_m2": -7.11, "asymmetry": 0.5}, "O1": {"Vzz_1e21_V_per_m2": 7.98, "asymmetry": 0.25, "isotope": "17O", "quadrupole_coupling_size_MHz": 4.94, "highest_NQR_line_MHz": 1.46}, "O2": {"Vzz_1e21_V_per_m2": 7.72, "asymmetry": 0.2, "isotope": "17O", "quadrupole_coupling_size_MHz": 4.78, "highest_NQR_line_MHz": 1.42}, "O3": {"Vzz_1e21_V_per_m2": 16.0, "asymmetry": 0.31, "isotope": "17O", "quadrupole_coupling_size_MHz": 9.92, "highest_NQR_line_MHz": 2.92}, "O4": {"Vzz_1e21_V_per_m2": 15.7, "asymmetry": 0.91, "isotope": "17O", "quadrupole_coupling_size_MHz": 9.69, "highest_NQR_line_MHz": 2.6}, "N": {"Vzz_1e21_V_per_m2": -8.96, "asymmetry": 0.27, "Vzz_axis": "along c", "isotope": "14N", "quadrupole_coupling_size_MHz": 4.43, "highest_NQR_line_MHz": 3.62}, "H1": {"Vzz_1e21_V_per_m2": 2.91, "asymmetry": 0.07, "isotope": "2H", "quadrupole_coupling_size_MHz": 0.201, "highest_NQR_line_MHz": 0.154}, "H2": {"Vzz_1e21_V_per_m2": 2.75, "asymmetry": 0.07, "isotope": "2H", "quadrupole_coupling_size_MHz": 0.19, "highest_NQR_line_MHz": 0.145}, "H3": {"Vzz_1e21_V_per_m2": 2.89, "asymmetry": 0.06, "isotope": "2H", "quadrupole_coupling_size_MHz": 0.2, "highest_NQR_line_MHz": 0.153}, "H4": {"Vzz_1e21_V_per_m2": 2.76, "asymmetry": 0.06, "isotope": "2H", "quadrupole_coupling_size_MHz": 0.191, "highest_NQR_line_MHz": 0.146}, "H5": {"Vzz_1e21_V_per_m2": 2.84, "asymmetry": 0.06, "isotope": "2H", "quadrupole_coupling_size_MHz": 0.196, "highest_NQR_line_MHz": 0.15}, "H6": {"Vzz_1e21_V_per_m2": 2.94, "asymmetry": 0.07, "isotope": "2H", "quadrupole_coupling_size_MHz": 0.203, "highest_NQR_line_MHz": 0.156}, "H7": {"Vzz_1e21_V_per_m2": 2.88, "asymmetry": 0.06, "isotope": "2H", "quadrupole_coupling_size_MHz": 0.199, "highest_NQR_line_MHz": 0.152}, "H8": {"Vzz_1e21_V_per_m2": 2.9, "asymmetry": 0.06, "isotope": "2H", "quadrupole_coupling_size_MHz": 0.2, "highest_NQR_line_MHz": 0.153}, "H9": {"Vzz_1e21_V_per_m2": 2.89, "asymmetry": 0.09, "isotope": "2H", "quadrupole_coupling_size_MHz": 0.2, "highest_NQR_line_MHz": 0.154}, "H10": {"Vzz_1e21_V_per_m2": 2.9, "asymmetry": 0.06, "isotope": "2H", "quadrupole_coupling_size_MHz": 0.2, "highest_NQR_line_MHz": 0.153}, "H11": {"Vzz_1e21_V_per_m2": 2.86, "asymmetry": 0.06, "isotope": "2H", "quadrupole_coupling_size_MHz": 0.198, "highest_NQR_line_MHz": 0.151}, "H12": {"Vzz_1e21_V_per_m2": 2.88, "asymmetry": 0.07, "isotope": "2H", "quadrupole_coupling_size_MHz": 0.199, "highest_NQR_line_MHz": 0.153}, "H13": {"Vzz_1e21_V_per_m2": 2.9, "asymmetry": 0.05, "isotope": "2H", "quadrupole_coupling_size_MHz": 0.201, "highest_NQR_line_MHz": 0.153}, "H14": {"Vzz_1e21_V_per_m2": 2.86, "asymmetry": 0.06, "isotope": "2H", "quadrupole_coupling_size_MHz": 0.198, "highest_NQR_line_MHz": 0.151}}}, "ground_state": {"method": "r²SCAN+rVV10", "program": "dft", "energy_above_hull_meV_per_atom": 202, "magnetic_order": "none"}, "notes_on_the_results": {"notes": ["By Löwdin's projections, N's p orbital along the axis of Vzz holds 1.58 electrons, and the two across it 1.16 each on average. These counts move charge from anions to cations, so they compare only between sites with like neighbours, and to about 0.03 electron. In our tests such counts followed large changes of a gradient, but not always those of about 10%.", "Where the asymmetry is near 1, Vzz's sign and axis say little.", "The remaining notes are on the crystal's structure and ground state.", "Its volume ends 5% smaller than in the measured structure from which it began. The calculation leaves out thermal and zero-point expansion."]}, "run_times": {"this_property": ["r²SCAN+rVV10 single point with electric field gradients (75 atoms, 60 k-points): 47 s on 16 vCPUs (AMD EPYC).", "r²SCAN+rVV10 single point (75 atoms, 60 k-points): 76 s on 16 vCPUs (AMD EPYC).", "Together these used 33 vCPU-minutes."]}}